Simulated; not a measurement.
{"formula": "Al2SbAs", "space_group": "P-4m2", "property": "a dopant's or impurity's charge states, levels and formation energy", "of": {"defect": "P on Al's site"}, "series": ["Guests on Al's site in Al2SbAs (P-4m2)", "P on Al's site in different crystals"], "results": {"r²SCAN+rVV10": {"method": {"name": "r²SCAN+rVV10 supercell at one k-point, searched from several starting structures in PBEsol, corrected for its size, and set against HSE06's band edges, with the energies of the states that are stable or nearly so from a larger supercell of 96 atoms at four k-points", "program": "VASP 6.6.1 for the supercells and the alignment of the band edges, and our DFT code for the host's permittivities, gap in HSE06 and competing phases, with our own scripts for the search, the relaxations and the size correction", "known_error": "As it's run here, against 16 measured levels of s and p elements on a site (12 in Si or Ge), this method was 0.09 eV off on average, or 7% of the gap (34% at worst), where guessing mid-gap is 31% off. That passed our mark. It gave no value for 2 more. The tests of the method as it's run here weren't blind: the calculation, and our rules for which values count, were refined after results on those cases had been seen, though nothing was fitted to them. Formation energies were checked only for 8 interstitial 3d metals in Si, and were 0.43 eV (16%) from measured ones on average, and mostly too low.", "formation_energies": "They are VASP's, all raised by 0.02 eV, which is our DFT code's difference from it on single points at a charge of +1, each with its own elements. That is because VASP's PAW files here are lighter."}, "values": {"host_band_gap_in_HSE06_eV": 1.33, "stable_charges": [2, 1, 0], "transition_levels": [{"charges": "+2/+1", "above_valence_band_eV": 0.31, "below_conduction_band_eV": 1.02}, {"charges": "+1/0", "above_valence_band_eV": 0.71, "below_conduction_band_eV": 0.62}], "formation_energy_with_fermi_level_at_valence_band_top_eV": {"+2": 1.84, "+1": 2.15, "0": 2.86, "-1": 4.65, "-2": 6.37}, "formation_energy_with_fermi_level_in_mid_gap_eV": 2.82, "growth_for_these_energies": {"favours_the_defect": "most", "chemical_potentials_from_elements_at_0_K_eV": {"P": -0.98, "Al": -0.48}, "in_equilibrium_with": ["the phases into which the crystal would decompose, in its place", "elemental Sb", "solid AlSb from the Materials Project", "solid AlP from the Materials Project"]}, "unpaired_electrons": {"+2": 0, "+1": 1, "0": 0}, "capture_of_a_carrier": {"check_of_the_relaxation_energy": {"method": "r²SCAN+rVV10 in VASP, on its own structures, corrected for each cell's size", "in_the_first_supercell_at_one_k_point_eV": 0.16, "in_96_atoms_with_four_k_points_eV": 0.15}, "charge_before": 0, "captures": "hole", "zero_phonon_line_eV": 0.71, "relaxation_energy_eV": 0.16, "mean_phonon_energy_meV": 29, "huang_rhys_factor": 5.4, "classical_barrier_to_nonradiative_capture_eV": 0.49, "emission_peak_if_radiative_eV": 0.55, "emission_width_at_300_K_eV": 0.22}}, "bader_charges": {"method": "Bader's partition of r²SCAN+rVV10's density in our DFT code, on VASP's structures and spins, in units of e. They are usually much smaller than formal charges.", "by_the_cell's_charge": {"+2": {"guest": -0.33, "atom_that_it_replaces": 1.99, "nearest_neighbours": [{"element": "Sb", "count": 2, "mean_charge": -0.98, "in_the_perfect_crystal": -1.91}, {"element": "As", "count": 2, "mean_charge": -1.24, "in_the_perfect_crystal": -2.06}]}, "+1": {"guest": -0.25, "atom_that_it_replaces": 1.99, "nearest_neighbours": [{"element": "Sb", "count": 2, "mean_charge": -1.11, "in_the_perfect_crystal": -1.91}, {"element": "As", "count": 2, "mean_charge": -1.44, "in_the_perfect_crystal": -2.06}]}, "0": {"guest": -0.19, "atom_that_it_replaces": 1.99, "nearest_neighbours": [{"element": "Sb", "count": 2, "mean_charge": -1.21, "in_the_perfect_crystal": -1.91}, {"element": "As", "count": 2, "mean_charge": -1.65, "in_the_perfect_crystal": -2.06}]}}}, "second_code": {"method": "Our DFT code repeated the stable states in r²SCAN+rVV10 as single points on VASP's structures and spins, with its own PAW files and its own energies of the elements. It then searched each for a lower electronic state, with the spin free and the atoms held. The structures, the band edges, any change in a larger supercell and any hydrogen-like estimate are taken from the first calculation, so those aren't checked.", "levels_above_valence_band": {"(+2/+1)": {"VASP_eV": 0.31, "dft_eV": 0.33, "difference_as_percent_of_the_gap": 1.5}, "(+1/0)": {"VASP_eV": 0.71, "dft_eV": 0.72, "difference_as_percent_of_the_gap": 1.1}}, "formation_energy_from_the_elements_in_mid_gap": {"VASP_eV": 2.3, "dft_eV": 2.32, "difference_as_percent": 0.7}, "search_by_charge": {"+2": "It found no state more than 0.05 eV lower.", "+1": "It found no state more than 0.05 eV lower.", "0": "It found no state more than 0.05 eV lower."}}, "g0w0": {"method": "Our DFT code ran G₀W₀ from r²SCAN, without spin–orbit coupling, on the host's own cell, with a k-mesh of 4×4×3, and on the defect's closed shells, with the supercell's 48 sites and one k-point. A closed shell's quasiparticle gives the level with the atoms held, and our own code corrects that for the cell's size, taking its charge as a point. VASP's energy of the relaxation that follows is added where an electron leaves, and subtracted where one arrives. A level that takes several electrons at once is the mean of its steps. These levels weren't converged in the cell's size or checked against measurements, and a d or f level can depend strongly on the functional from which G₀W₀ starts.", "host's_gap_eV": 1.6, "levels": {"(+2/+1)": {"r²SCAN+rVV10's_level_as_percent_of_HSE06's_gap": 23, "G₀W₀'s_level_above_its_valence_band_eV": 0.43, "as_percent_of_its_gap": 27, "steps": [{"from_charge": 2, "to_charge": 1, "G₀W₀'s_level_with_the_atoms_held_eV": 0.63, "r²SCAN+rVV10's_relaxation_energy_eV": 0.21, "change_in_a_larger_supercell_eV": 0.01}]}, "(+1/0)": {"r²SCAN+rVV10's_level_as_percent_of_HSE06's_gap": 53, "G₀W₀'s_level_above_its_valence_band_eV": 0.82, "as_percent_of_its_gap": 51, "steps": [{"from_charge": 0, "to_charge": 1, "G₀W₀'s_level_with_the_atoms_held_eV": 0.63, "r²SCAN+rVV10's_relaxation_energy_eV": 0.16, "change_in_a_larger_supercell_eV": 0.04}]}}}}, "HSE06": {"method": {"name": "HSE06 supercell at one k-point, with the atoms relaxed from where r²SCAN+rVV10 left them after a search in PBEsol, and corrected for its size, with r²SCAN+rVV10's changes of energy in a larger supercell of 96 atoms at four k-points", "program": "Our DFT code, after the semilocal runs in VASP 6.6.1, with our own scripts for the search, the relaxations and the size correction", "known_error": "As it's run here, against 18 measured levels of s and p elements on a site (13 in Si or Ge), this method was 0.08 eV off on average, or 9% of the gap (36% at worst), and mostly too high, where guessing mid-gap is 32% off. That passed our mark. The tests of the method as it's run here weren't blind: the calculation, and our rules for which values count, were refined after results on those cases had been seen, though nothing was fitted to them."}, "values": {"host_band_gap_eV": 1.34, "stable_charges": [2, 1, 0], "transition_levels": [{"charges": "+2/+1", "above_valence_band_eV": 0.36, "below_conduction_band_eV": 0.98}, {"charges": "+1/0", "above_valence_band_eV": 0.71, "below_conduction_band_eV": 0.64}], "capture_of_a_carrier": {"check_of_the_relaxation_energy": {"method": "r²SCAN+rVV10 in VASP, on its own structures, corrected for each cell's size", "in_the_first_supercell_at_one_k_point_eV": 0.16, "in_96_atoms_with_four_k_points_eV": 0.15}, "charge_before": 0, "captures": "hole", "zero_phonon_line_eV": 0.71, "relaxation_energy_eV": 0.18, "mean_phonon_energy_meV": 29, "huang_rhys_factor": 6.4, "classical_barrier_to_nonradiative_capture_eV": 0.37, "emission_peak_if_radiative_eV": 0.52, "emission_width_at_300_K_eV": 0.24}}}, "DD-RSH-CAM": {"method": {"name": "DD-RSH-CAM supercell at one k-point, with the atoms relaxed from where r²SCAN+rVV10 left them after a search in PBEsol, and corrected for its size, with r²SCAN+rVV10's changes of energy in a larger supercell of 96 atoms at four k-points", "program": "Our DFT code, after the semilocal runs in VASP 6.6.1, with our own scripts for the search, the relaxations and the size correction", "known_error": "As it's run here, against 16 measured levels of s and p elements on a site (13 in Si or Ge), this method was 0.10 eV off on average, or 10% of the gap (42% at worst), and mostly too high, where guessing mid-gap is 31% off. That passed our mark. It gave no value for 2 more. The tests of the method as it's run here weren't blind: the calculation, and our rules for which values count, were refined after results on those cases had been seen, though nothing was fitted to them."}, "values": {"host_band_gap_eV": 1.42, "stable_charges": [2, 1, 0], "transition_levels": [{"charges": "+2/+1", "above_valence_band_eV": 0.38, "below_conduction_band_eV": 1.05}, {"charges": "+1/0", "above_valence_band_eV": 0.72, "below_conduction_band_eV": 0.7}], "capture_of_a_carrier": {"check_of_the_relaxation_energy": {"method": "r²SCAN+rVV10 in VASP, on its own structures, corrected for each cell's size", "in_the_first_supercell_at_one_k_point_eV": 0.16, "in_96_atoms_with_four_k_points_eV": 0.15}, "charge_before": 0, "captures": "hole", "zero_phonon_line_eV": 0.72, "relaxation_energy_eV": 0.18, "mean_phonon_energy_meV": 28, "huang_rhys_factor": 6.3, "classical_barrier_to_nonradiative_capture_eV": 0.42, "emission_peak_if_radiative_eV": 0.55, "emission_width_at_300_K_eV": 0.24}}}}, "agreement": "The functionals r²SCAN+rVV10, HSE06 and DD-RSH-CAM agree that this defect can turn positive (a donor level), and that it is stable at a charge of +2, +1 and 0. A level counts here however deep it is, and needn't dope the crystal. Of the levels that can be compared, (+2/+1) differs most: r²SCAN+rVV10, HSE06 and DD-RSH-CAM put it 23%, 27% and 27% of the way up their gaps, and differ by 4% of the gap. These results aren't independent: the hybrids start from r²SCAN+rVV10's structures and spins, or from each other's, and try no other charge, and r²SCAN+rVV10 takes HSE06's band edges.", "formation_energy_from_the_elements_in_mid_gap": {"about": "The guest comes from its element at 0 K, and any atom that it replaces returns to its own, so no compound limits their chemical potentials. The Fermi level is in the middle of HSE06's gap, and each method has its own lowest charge there. The elements have r²SCAN's structures and magnetic orders in each method, but for weak moments and moves worth under 0.05 eV, and any change that r²SCAN found in a larger supercell is added in each. Unless it's noted otherwise, the r²SCAN and rev-vdW-DF2 values are VASP's, shifted by our DFT code's difference from it on single points in r²SCAN. The HSE06 value comes from the same code and supercells as its levels, with no dispersion forces. The rev-vdW-DF2 value comes from single points in VASP on r²SCAN's structures and spins, at each charge within 0.5 eV of the lowest in r²SCAN. HSE06's and rev-vdW-DF2's formation energies haven't been checked against measurements. The charge in mid-gap is +1 in r²SCAN+rVV10, +1 in HSE06, 0 in rev-vdW-DF2.", "r²SCAN+rVV10": {"program": "VASP, shifted towards our DFT code", "charge": 1, "energy_eV": 2.32}, "HSE06": {"program": "our DFT code", "charge": 1, "energy_eV": 2.46, "by_charge_with_fermi_level_at_valence_band_top_eV": {"+2": 1.43, "+1": 1.78, "0": 2.49}}, "rev-vdW-DF2": {"program": "VASP, shifted towards our DFT code", "charge": 0, "energy_eV": 2.06}, "agreement": {"on_the_sign": "they agree", "spread_eV": 0.4, "spread_as_percent_of_the_mean_size": 18}}, "explaining_quantities": {"about": "These are for the first supercell, and the charges that came out stable, except those whose energy is only an estimate. Each functional relaxes from the last one's structure, and stops once it's predicted to gain under 8 meV more (16 in r²SCAN, after its first step), so distances may be a few hundredths of an Å off its own minimum, or still the last one's. One k-point can split bonds that should be equal, by as much as 6% for a soft centre in a narrow gap, and so a splitting of that size doesn't show a real distortion. A guest's move off its site may be false too. Orbitals are Kohn–Sham ones at the supercell's one k-point, which misses the band edges, and count from that functional's own valence-band top with no correction for the cell's charge, so they aren't transition levels. The nearest atoms needn't all be bonded.", "host_band_edges_on_r²SCAN+rVV10's_structure_with_the_mean_potentials_aligned": {"r²SCAN+rVV10": {"valence_band_top_eV": 0.0, "conduction_band_bottom_eV": 1.02}, "HSE06": {"valence_band_top_eV": -0.25, "conduction_band_bottom_eV": 1.08}}, "host_static_permittivity_in_r²SCAN_principal_values": [11.1, 11.1, 11.2], "r²SCAN+rVV10": {"moments_and_shares": "within VASP's atomic spheres", "nearest_atoms_of_the_replaced_atom_Å": {"As": [2.49, 2.5], "Sb": [2.63, 2.63]}, "by_charge": {"+2": {"no_atom_moved_in_this_functional": true, "nearest_atoms_Å": {"As": [2.42, 2.43], "Sb": [2.57, 2.57]}, "guest_off_its_site_Å": 0.03, "largest_move_of_a_host_atom_Å": 0.1, "the_cell's_moment_μB": 0, "highest_filled_orbital": {"eV": -0.39, "percent_on_the_guest": 0}, "lowest_empty_orbital": {"eV": 0.59, "percent_on_the_guest": 22}}, "+1": {"no_atom_moved_in_this_functional": true, "nearest_atoms_Å": {"As": [2.53, 2.53], "Sb": [2.58, 2.58]}, "guest_off_its_site_Å": 0.01, "largest_move_of_a_host_atom_Å": 0.08, "the_cell's_moment_μB": 1, "moment_on_the_guest_μB": 0.09, "highest_filled_orbital": {"eV": 0.31, "percent_on_the_guest": 20}, "lowest_empty_orbital": {"eV": 0.71, "percent_on_the_guest": 20}}, "0": {"no_atom_moved_in_this_functional": true, "nearest_atoms_Å": {"As": [2.59, 2.63], "Sb": [2.59, 2.6]}, "guest_off_its_site_Å": 0.08, "largest_move_of_a_host_atom_Å": 0.22, "the_cell's_moment_μB": 0, "highest_filled_orbital": {"eV": 0.44, "percent_on_the_guest": 18}, "lowest_empty_orbital": {"eV": 1.4, "percent_on_the_guest": 17}}}}, "HSE06": {"moments_and_shares": "Hirshfeld's and Voronoi's, in our DFT code", "nearest_atoms_of_the_replaced_atom_Å": {"As": [2.5, 2.5], "Sb": [2.62, 2.62]}, "by_charge": {"+2": {"nearest_atoms_Å": {"As": [2.42, 2.43], "Sb": [2.56, 2.56]}, "guest_off_its_site_Å": 0.02, "largest_move_of_a_host_atom_Å": 0.1, "the_cell's_moment_μB": 0, "highest_filled_orbital": {"eV": -0.43, "percent_on_the_guest": 0}, "lowest_empty_orbital": {"eV": 1.03, "percent_on_the_guest": 12}}, "+1": {"nearest_atoms_Å": {"As": [2.53, 2.54], "Sb": [2.58, 2.58]}, "guest_off_its_site_Å": 0.03, "largest_move_of_a_host_atom_Å": 0.08, "the_cell's_moment_μB": 1, "moment_on_the_guest_μB": 0.11, "highest_filled_orbital": {"eV": 0.41, "percent_on_the_guest": 13}, "lowest_empty_orbital": {"eV": 1.08, "percent_on_the_guest": 12}}, "0": {"nearest_atoms_Å": {"Sb": [2.59, 2.59], "As": [2.59, 2.64]}, "guest_off_its_site_Å": 0.09, "largest_move_of_a_host_atom_Å": 0.23, "the_cell's_moment_μB": 0, "highest_filled_orbital": {"eV": 0.51, "percent_on_the_guest": 12}, "lowest_empty_orbital": {"eV": 1.76, "percent_on_the_guest": 9}}}}, "DD-RSH-CAM": {"moments_and_shares": "Hirshfeld's and Voronoi's, in our DFT code", "nearest_atoms_of_the_replaced_atom_Å": {"As": [2.5, 2.5], "Sb": [2.62, 2.62]}, "by_charge": {"+2": {"nearest_atoms_Å": {"As": [2.42, 2.42], "Sb": [2.56, 2.56]}, "guest_off_its_site_Å": 0.02, "largest_move_of_a_host_atom_Å": 0.1, "the_cell's_moment_μB": 0, "highest_filled_orbital": {"eV": -0.43, "percent_on_the_guest": 0}, "lowest_empty_orbital": {"eV": 1.1, "percent_on_the_guest": 12}}, "+1": {"no_atom_moved_in_this_functional": true, "nearest_atoms_Å": {"As": [2.53, 2.54], "Sb": [2.58, 2.58]}, "guest_off_its_site_Å": 0.01, "largest_move_of_a_host_atom_Å": 0.08, "the_cell's_moment_μB": 1, "moment_on_the_guest_μB": 0.11, "highest_filled_orbital": {"eV": 0.39, "percent_on_the_guest": 13}, "lowest_empty_orbital": {"eV": 1.16, "percent_on_the_guest": 11}}, "0": {"nearest_atoms_Å": {"Sb": [2.58, 2.59], "As": [2.59, 2.63]}, "guest_off_its_site_Å": 0.09, "largest_move_of_a_host_atom_Å": 0.22, "the_cell's_moment_μB": 0, "highest_filled_orbital": {"eV": 0.47, "percent_on_the_guest": 12}, "lowest_empty_orbital": {"eV": 1.83, "percent_on_the_guest": 9}}}}}, "structure": {"host": {"relaxed_in": "r²SCAN+rVV10", "relaxed_by": "our DFT code", "cell": {"a": 4.179, "c": 5.918}, "sites": [["Al", "2g", 0, 0.5, 0.2691], ["Sb", "1a", 0, 0, 0], ["As", "1c", 0.5, 0.5, 0.5]], "starting_structure": "an ordered model of a disordered alloy, made by putting other elements into a structure from the Materials Project or the Crystallography Open Database and relaxing it with the learned potential PET-OMat"}, "defect_in_r²SCAN+rVV10": {"supercell_vectors_Å": [[-4.179, -8.358, -5.918], [4.179, -8.358, 5.918], [-8.358, 4.179, 5.918]], "the_16_nearest_atoms_from_the_guest_by_charge_Å": {"+2": [["As", -2.0, 0.0, 1.37], ["As", 2.02, -0.01, 1.36], ["Sb", 0.0, 2.08, -1.51], ["Sb", 0.0, -2.08, -1.52], ["Al", -2.02, 2.13, 2.75], ["Al", 2.03, -2.15, 2.74], ["Al", 2.03, 2.14, 2.76], ["Al", -2.03, -2.15, 2.75], ["Al", 4.18, -0.02, -0.04], ["Al", -4.18, 0.02, 0.01], ["Al", -0.02, -4.22, 0.09], ["Al", -0.01, 4.22, 0.1], ["Al", -2.14, -2.02, -3.16], ["Al", -2.14, 2.03, -3.16], ["Al", 2.12, 2.05, -3.16], ["Al", 2.12, -2.05, -3.18]], "+1": [["As", -2.15, -0.01, 1.34], ["As", 2.15, 0.0, 1.34], ["Sb", 0.01, -2.05, -1.57], ["Sb", 0.01, 2.05, -1.57], ["Al", -2.07, 2.1, 2.7], ["Al", 2.07, -2.11, 2.7], ["Al", 2.07, 2.1, 2.71], ["Al", -2.08, -2.11, 2.7], ["Al", -0.01, 4.18, 0.04], ["Al", 0.01, -4.18, 0.04], ["Al", 4.24, 0.0, -0.04], ["Al", -4.25, 0.01, -0.01], ["Al", -2.12, 2.05, -3.2], ["Al", -2.12, -2.04, -3.2], ["Al", 2.11, -2.05, -3.21], ["Al", 2.12, 2.06, -3.21]], "0": [["As", -2.29, -0.02, 1.2], ["Sb", 0.03, 2.02, -1.63], ["Sb", 0.02, -2.02, -1.63], ["As", 2.31, 0.0, 1.24], ["Al", -2.13, 2.05, 2.58], ["Al", -2.12, -2.07, 2.58], ["Al", 2.13, -2.05, 2.62], ["Al", 2.13, 2.06, 2.62], ["Al", -0.01, 4.14, -0.04], ["Al", 0.06, -4.15, -0.04], ["Al", 4.35, 0.01, -0.09], ["Al", -4.36, 0.0, -0.08], ["Al", -2.1, -2.04, -3.25], ["Al", -2.08, 2.06, -3.26], ["Al", 2.11, -2.04, -3.26], ["Al", 2.12, 2.06, -3.27]]}}}, "notes": {"on all the methods": ["Charges from +2 to −2 were calculated, in a supercell of 48 atoms whose images lie 11.1 Å apart. There, at one mean-value k-point, away from Γ, VASP relaxed 58 defect structures with PBEsol, and then, with r²SCAN+rVV10, the best at each charge that the defect held. A relaxation stops, often at its first step in the second functional, once it is predicted to gain under 4 meV more in the first or 8 meV in the second (16 after its first step), and that gain is counted. One that runs out of steps may have up to 50 meV left. The size correction (after Kumagai and Oba) uses a static permittivity of 11.1 to 11.2 by axis. Of the structures in PBEsol, 32 began from random distortions, at charges of +2, +1, 0 and −1. Where PBEsol left other forms near the best there, the lowest few were relaxed in r²SCAN+rVV10 too. Last, four in PBEsol began from the best structure of a nearby charge. That stage found no clearly lower state that is counted. Since the first supercell's size can decide between close structures, one more of them, at a charge of 0, was relaxed in r²SCAN+rVV10 in a larger one too. No clearly lower state came of that.", "Only the nearest neighbours are listed, so longer bonds may be left out.", "Every value leaves out spin–orbit coupling, which in r²SCAN+rVV10 narrows the host's gap by 0.17 eV (17%).", "The host was relaxed with its symmetry kept. On a coarser k-mesh that both codes took, VASP's gap with the supercell's PAW files differs from our DFT code's in HSE06 by +0.025 eV (+1.9%), and in DD-RSH-CAM by +0.101 eV (+7.2%). The conduction-band bottom is set by our DFT code's gap, so depths below it from VASP's cells would change by as much against VASP's own.", "DD-RSH-CAM's share of exact exchange comes from the electronic permittivity in r²SCAN, and wasn't made self-consistent. Fitted to the screening in the random-phase approximation on r²SCAN's bands, its inverse range is 1.17 Å⁻¹.", "The search can still miss a lower structure. In 91 settled defects of a random sample, twelve further random starting structures at each charge that they held lowered the least energy at some Fermi level by over 0.1 eV in 11, in r²SCAN's first supercell. The median of those falls was 0.4 eV (17% of the gap), and the largest 1.9 eV. Counting unstable charges too, 27 of 424 states fell by over 0.1 eV. This record's values include no such further random structures.", "To scale any error here, 0.1 eV is 7.5% of this crystal's gap in HSE06. The tests and other runs of ours that the methods' notes cite mostly used earlier builds of the programs."], "on r²SCAN+rVV10": ["Aligned by the mean electrostatic potential, HSE06's valence-band top lies 0.25 eV below r²SCAN+rVV10's, and its conduction-band bottom 0.06 eV above r²SCAN+rVV10's, whose gap is 1.02 eV with the supercell's settings. Unless it is said below, a deep level stays put while those edges move, so its depth changes by that edge's shift.", "With r²SCAN+rVV10, VASP also relaxed the states that are stable or nearly so in a larger supercell, of 96 atoms whose images lie 14.5 Å apart, and corrected them likewise. That changed their energies by −0.03 eV at +2, −0.01 eV at +1 and +0.02 eV at 0. In that cell they and the perfect crystal were last relaxed with four k-points in place of one, which by itself changed their energies by up to 0.13 eV. The results include those changes, while the structures and the relaxation that follows a capture are the first cell's. Any other charge takes the change of the nearest one that was repeated. Counting from the valence-band top, the first cell alone gave (+2/+1) at 0.30 eV; (+1/0) at 0.67 eV.", "No negative state was found to be stable in the gap (though the crossing (0/−1) lies only 0.46 eV inside the conduction band).", "At a charge of +2, it has 2 As at 2.43 Å and 2 Sb at 2.57 Å, where Al had 2 As at 2.50 Å and 2 Sb at 2.63 Å. At a charge of +1, with one unpaired electron and 66% of the atoms' spin on two As and one P, it has 2 As at 2.53 Å and 2 Sb at 2.58 Å, where Al had 2 As at 2.50 Å and 2 Sb at 2.63 Å. At a charge of 0, it has 2 Sb at 2.60 Å and 2 As at 2.59 to 2.63 Å, where Al had 2 As at 2.50 Å and 2 Sb at 2.63 Å.", "These energies put the crystal 37 meV per atom above its competing phases of other formulas, so it is taken as level with them, which narrows the chemical potentials' range or fixes them.", "At a charge of 0 the defect can capture a hole from the valence-band top, which frees 0.71 eV. The atoms then move, by 3.2 amu^½ Å in mass-weighted distance, and give 0.16 eV to phonons, so the emission peaks at 0.55 eV. Of that relaxation, 0.03 eV is the correction for the cell's size, mostly for the ions' polarisation beyond it. The motion and its forces are only those within the cell. By the forces that set off that motion, the phonons' mean energy is 29 meV, and so the Huang–Rhys factor is 5.4. That makes the band 0.16 eV wide at half its height in the cold, and 0.22 eV at 300 K. The two states' parabolas cross 0.49 eV up, which is the classical barrier to capture without light. Any error in HSE06's gap passes into these energies. Stiff modes rule the phonons' mean energy, so the Huang–Rhys factor is a lower bound. In our tests of an earlier version of this method in GaN, emission peaks were 0.15 to 0.9 eV too low, or 4 to 26% of its gap.", "At a charge of −1, where it isn't stable, the last carriers may be the band's own, which only so small a cell holds near the defect.", "The chemical potentials rest on energies at 0 K in r²SCAN+rVV10, by our DFT code, of the elements, the host and any competing phases, each relaxed within its symmetry and searched for lower magnetic states in small cells. Those phases were picked from lists of known and predicted crystals by earlier calculations and learned potentials' estimates, so one may have been missed. Unmeasured cells that seem to be only the host with a little of the guest weren't counted."], "on HSE06": ["Our DFT code then relaxed the perfect cell and five of the defect's structures in HSE06, on the same lattice but without dispersion forces. The perfect cell's atoms moved by up to 0.01 Å, which gained 0.01 eV, and the defect's structures were given the same moves beforehand. The valence-band top and the gap of 1.34 eV are HSE06's by our DFT code for the crystal's own cell, whose atoms were relaxed likewise, but on a k-mesh and with its symmetry kept. That widened the gap by 0.01 eV.", "At each structure's end our DFT code searched for a lower electronic state, with the net spin free. The atoms were held in that search, so it can miss a state that is lower only once they have moved. For the states that count it found none more than 0.03 eV lower.", "With r²SCAN+rVV10, VASP also relaxed the states that are stable or nearly so in a larger supercell, of 96 atoms whose images lie 14.5 Å apart, and corrected them likewise. That changed their energies by −0.03 eV at +2, −0.01 eV at +1 and +0.02 eV at 0. In that cell they and the perfect crystal were last relaxed with four k-points in place of one, which by itself changed their energies by up to 0.13 eV. HSE06 wasn't run in that cell, and its energies at those charges are given the same changes. Any other charge takes the change of the nearest one that was repeated.", "As the Fermi level rises through the gap, the defect's charge goes from +2 to +1, then 0. (+2/+1) lies 0.36 eV above the valence-band top and 0.98 eV below the conduction-band bottom. (+1/0) lies 0.71 eV above the valence-band top and 0.64 eV below the conduction-band bottom. No negative state was found to be stable in the gap (though the crossing (0/−1) lies only 0.41 eV inside the conduction band).", "Counting from the valence-band top, the study from r²SCAN+rVV10's energies, in HSE06's gap of 1.33 eV on r²SCAN's structure, has (+2/+1) at 0.31 eV; (+1/0) at 0.71 eV.", "At a charge of +2, it has 2 As at 2.42 Å and 2 Sb at 2.56 Å, where Al had 2 As at 2.50 Å and 2 Sb at 2.62 Å. At a charge of +1, with one unpaired electron and 50% of the atoms' spin on two As and one P, it has 2 As at 2.54 Å and 2 Sb at 2.58 Å, where Al had 2 As at 2.50 Å and 2 Sb at 2.62 Å. At a charge of 0, it has 2 Sb at 2.59 Å and 2 As at 2.59 to 2.64 Å, where Al had 2 As at 2.50 Å and 2 Sb at 2.62 Å.", "At a charge of −2 it can rearrange, but the best such structure that was found misses being stable by 0.77 eV where it comes nearest: it has 2 As at 2.54 to 2.60 Å, 2 Sb at 2.55 to 3.22 Å and 1 Al at 3.05 Å, where Al had 2 As at 2.50 Å and 2 Sb at 2.62 Å, and lies 1.0 Å off the site.", "The defect's own relaxation in HSE06 gained 0.01 eV at +2, 0.00 eV at +1, 0.01 eV at 0, 0.00 eV at −1 and 0.02 eV at −2.", "At a charge of 0 the defect can capture a hole from the valence-band top, which frees 0.71 eV. The atoms then move, by 3.0 amu^½ Å in mass-weighted distance, and give 0.18 eV to phonons, so the emission peaks at 0.52 eV. Of that relaxation, 0.03 eV is the correction for the cell's size, mostly for the ions' polarisation beyond it. The motion and its forces are only those within the cell. By the forces that set off that motion, the phonons' mean energy is 29 meV, and so the Huang–Rhys factor is 6.4. That makes the band 0.17 eV wide at half its height in the cold, and 0.24 eV at 300 K. The two states' parabolas cross 0.37 eV up, which is the classical barrier to capture without light. Any error in HSE06's gap passes into these energies. Stiff modes rule the phonons' mean energy, so the Huang–Rhys factor is a lower bound. This hybrid's light, as it's calculated here, wasn't checked against measurement."], "on DD-RSH-CAM": ["Our DFT code then relaxed the perfect cell and five of the defect's structures in DD-RSH-CAM, on the same lattice but without dispersion forces. The perfect cell's atoms moved by up to 0.01 Å, which gained 0.00 eV, and the defect's structures were given the same moves beforehand. The valence-band top and the gap of 1.42 eV are DD-RSH-CAM's by our DFT code for the crystal's own cell, whose atoms were relaxed likewise, but on a k-mesh and with its symmetry kept. That widened the gap by 0.01 eV. DD-RSH-CAM's share of exact exchange falls from 100% at short range to 11% at long range, which is the inverse of the crystal's electronic permittivity, and is half way between at 0.4 Å.", "At each structure's end our DFT code searched for a lower electronic state, with the net spin free. The atoms were held in that search, so it can miss a state that is lower only once they have moved. For the states that count it found none more than 0.03 eV lower.", "With r²SCAN+rVV10, VASP also relaxed the states that are stable or nearly so in a larger supercell, of 96 atoms whose images lie 14.5 Å apart, and corrected them likewise. That changed their energies by −0.03 eV at +2, −0.01 eV at +1 and +0.02 eV at 0. In that cell they and the perfect crystal were last relaxed with four k-points in place of one, which by itself changed their energies by up to 0.13 eV. DD-RSH-CAM wasn't run in that cell, and its energies at those charges are given the same changes. Any other charge takes the change of the nearest one that was repeated.", "As the Fermi level rises through the gap, the defect's charge goes from +2 to +1, then 0. (+2/+1) lies 0.38 eV above the valence-band top and 1.05 eV below the conduction-band bottom. (+1/0) lies 0.72 eV above the valence-band top and 0.70 eV below the conduction-band bottom. No negative state was found to be stable in the gap (though the crossing (0/−1) lies only 0.32 eV inside the conduction band).", "Counting from the valence-band top, the study from r²SCAN+rVV10's energies, in HSE06's gap of 1.3 eV, has (+2/+1) at 0.31 eV; (+1/0) at 0.71 eV. That puts (+2/+1) 1.02 eV and (+1/0) 0.62 eV below HSE06's conduction-band bottom.", "At a charge of +2, it has 2 As at 2.42 Å and 2 Sb at 2.56 Å, where Al had 2 As at 2.50 Å and 2 Sb at 2.62 Å. At a charge of +1, with one unpaired electron and 49% of the atoms' spin on two As and one P, it has 2 As at 2.54 Å and 2 Sb at 2.58 Å, where Al had 2 As at 2.50 Å and 2 Sb at 2.62 Å. At a charge of 0, it has 2 Sb at 2.59 Å and 2 As at 2.59 to 2.63 Å, where Al had 2 As at 2.50 Å and 2 Sb at 2.62 Å.", "At a charge of −2 it can rearrange, but the best such structure that was found misses being stable by 0.68 eV where it comes nearest: it has 2 As at 2.53 to 2.59 Å, 2 Sb at 2.55 to 3.20 Å and 1 Al at 3.05 Å, where Al had 2 As at 2.50 Å and 2 Sb at 2.62 Å, and lies 1.0 Å off the site.", "The defect's own relaxation in DD-RSH-CAM gained 0.01 eV at +2, 0.00 eV at +1, 0.00 eV at 0, 0.00 eV at −1 and 0.01 eV at −2.", "At a charge of 0 the defect can capture a hole from the valence-band top, which frees 0.72 eV. The atoms then move, by 3.2 amu^½ Å in mass-weighted distance, and give 0.18 eV to phonons, so the emission peaks at 0.55 eV. Of that relaxation, 0.03 eV is the correction for the cell's size, mostly for the ions' polarisation beyond it. The motion and its forces are only those within the cell. By the forces that set off that motion, the phonons' mean energy is 28 meV, and so the Huang–Rhys factor is 6.3. That makes the band 0.17 eV wide at half its height in the cold, and 0.24 eV at 300 K. The two states' parabolas cross 0.42 eV up, which is the classical barrier to capture without light. Any error in DD-RSH-CAM's gap passes into these energies. Stiff modes rule the phonons' mean energy, so the Huang–Rhys factor is a lower bound. This hybrid's light, as it's calculated here, wasn't checked against measurement."]}, "run_times": ["HSE06 single point, with a search for lower states, in our DFT code, 2 runs (48 atoms): 80 to 234 s each on 8 vCPUs (AMD EPYC, Intel Xeon).", "HSE06 relaxation, with a search for lower states, in our DFT code, 6 runs (48 atoms): 55 to 349 s each on 8 vCPUs (AMD EPYC, Intel Xeon).", "HSE06 band edges of the host in our DFT code (4 atoms): 5 s on 16 vCPUs (AMD EPYC).", "HSE06 relaxation of the host's own cell in our DFT code (4 atoms): 9 s on 8 vCPUs (AMD EPYC).", "HSE06 band edges of the host in our DFT code (4 atoms): 7 s on 8 vCPUs (AMD EPYC).", "DD-RSH-CAM single point, with a search for lower states, in our DFT code, 2 runs (48 atoms): 116 to 204 s each on 8 vCPUs (AMD EPYC).", "DD-RSH-CAM relaxation, with a search for lower states, in our DFT code, 6 runs (48 atoms): 111 to 510 s each on 8 vCPUs (AMD EPYC, Intel Xeon).", "DD-RSH-CAM band edges of the host in our DFT code (4 atoms): 6 s on 16 vCPUs (AMD EPYC).", "DD-RSH-CAM relaxation of the host's own cell in our DFT code (4 atoms): 16 s on 8 vCPUs (Intel Xeon).", "DD-RSH-CAM band edges of the host in our DFT code (4 atoms): 11 s on 8 vCPUs (AMD EPYC).", "HSE06 single point of a reference in our DFT code, 2 runs (1 to 4 atoms): 9 to 11 s each on 8 vCPUs (AMD EPYC).", "r²SCAN+rVV10 single point, with a search for lower states, in our DFT code, 4 runs (48 atoms): 30 to 102 s each on 8 vCPUs (AMD EPYC, Intel Xeon).", "r²SCAN+rVV10 single point of a reference in our DFT code, 2 runs (1 to 4 atoms): 4 to 6 s each on 8 vCPUs (AMD EPYC, Intel Xeon).", "G₀W₀ of the host in our DFT code (4 atoms): 9 s on 16 vCPUs (AMD EPYC).", "G₀W₀ of a doped supercell in our DFT code, 2 runs (48 atoms): 101 to 102 s each on 16 vCPUs (Intel Xeon)."]}